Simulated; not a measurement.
{"formula": "GeSi3O8", "space_group": "P3_221", "property": "Seebeck coefficient against doping and temperature", "of": {"carriers": "electrons"}, "method": {"name": "Boltzmann equation at a constant relaxation time, on r²SCAN's bands with spin–orbit coupling", "program": "The DFT code and BoltzTraP2 26.3.1", "known_error": "In our only tests with gaps over 1 eV in r²SCAN, on three oxides and TiCoSb, whose gaps reach 2.2 eV, it fell short of all 14 measured coefficients, typically by a third. Our checks add no k-points between the lines that a note describes, so a value can occasionally be off by several times what they show, above all where many bands cross near an edge, as in a supercell."}, "notes": ["Each mass is that of one parabolic band with as many electrons and the same conductivity or Seebeck coefficient.", "The values without an axis are for grains of all orientations side by side.", "While one sign of carrier conducts, the coefficient depends on how the relaxation time changes with energy, and not on its length. The second set of values has scattering in proportion to the density of states, which in doped crystals missed measurements by more, nearly always falling short, and sometimes had the wrong sign.", "The highest power factor is sought among the dopings of 10¹⁷ to 10²¹ per cm³ that give the coefficient the carriers' own sign, and leave the Fermi level within 0.5 eV of the gap.", "Doping only moves the Fermi level in the static crystal's bands, which is crude at 10²¹ per cm³. Phonon drag and polarons are left out, and whether the crystal can be so doped or so heated isn't calculated.", "The remaining notes are on the crystal's structure and ground state.", "The gap in r²SCAN is typically 20 to 30% too narrow, by our tests."], "caution": "Some of these results are doubtful; see the notes after them.", "structure": {"cell": {"a": 9.877, "c": 5.465}, "sites": [["Ge", "3a", 0.2359, 0, "2/3"], ["Si", "3a", 0.7296, 0, "2/3"], ["Si", "6c", 0.232, 0.5026, 0.6811], ["O", "6c", 0.0582, 0.8527, 0.5585], ["O", "6c", 0.0658, 0.3701, 0.5717], ["O", "6c", 0.1408, 0.7072, 0.2306], ["O", "6c", 0.2095, 0.6407, 0.7957]], "relaxed_in": "r²SCAN", "starting_structure": "an ordered model of a disordered alloy, made by putting other elements into a structure from the Materials Project or the Crystallography Open Database and relaxing it with the learned potential PET-OMat"}, "values": {"net_doping_per_cm3": [1e+18, 1e+19, 1e+20, 1e+21], "seebeck_coefficient_microvolt_per_K": {"300 K": [-416, -224, -75, null], "600 K": [-506, -310, -133, null], "900 K": [-558, -361, -175, null]}, "seebeck_coefficient_with_scattering_by_density_of_states_microvolt_per_K": {"300 K": [-370, -182, -48, null], "600 K": [-458, -263, -93, null], "900 K": [-507, -311, -128, null]}, "seebeck_coefficient_by_axis_microvolt_per_K": {"a": {"300 K": [-416, -224, -74, null], "600 K": [-506, -310, -132, null], "900 K": [-556, -359, -172, null]}, "c": {"300 K": [-416, -224, -75, null], "600 K": [-507, -312, -135, null], "900 K": [-562, -365, -180, null]}}, "conductivity_over_relaxation_time_1e18_per_ohm_m_s": {"300 K": [0.05, 0.5, 4.8, null], "600 K": [0.049, 0.48, 4.7, null], "900 K": [0.046, 0.46, 4.5, null]}, "conductivity_over_relaxation_time_by_axis_1e18_per_ohm_m_s": {"a": {"300 K": [0.049, 0.49, 4.7, null], "600 K": [0.047, 0.47, 4.5, null], "900 K": [0.045, 0.45, 4.3, null]}, "c": {"300 K": [0.053, 0.52, 5.0, null], "600 K": [0.051, 0.51, 4.9, null], "900 K": [0.049, 0.49, 4.8, null]}}, "fermi_level_above_the_conduction_band_bottom_eV": {"300 K": [-0.06, 0.01, 0.14, null], "600 K": [-0.17, -0.05, 0.12, null], "900 K": [-0.31, -0.13, 0.09, null]}, "conductivity_mass_in_electron_masses": {"300 K": [0.56, 0.56, 0.59, null], "600 K": [0.58, 0.58, 0.61, null], "900 K": [0.61, 0.61, 0.63, null]}, "seebeck_mass_in_electron_masses": {"300 K": [0.55, 0.55, 0.56, null], "600 K": [0.55, 0.55, 0.56, null], "900 K": [0.55, 0.55, 0.55, null]}, "highest_power_factor_over_relaxation_time_1e10_W_per_m_K2_s": {"300 K": 3.0, "600 K": 8.3, "900 K": 14}, "doping_at_that_power_factor_per_cm3": {"300 K": 4e+19, "600 K": 1e+20, "900 K": 1e+20}, "seebeck_coefficient_at_that_power_factor_microvolt_per_K": {"300 K": -129, "600 K": -136, "900 K": -147}, "gap_of_these_bands_eV": 5.74}, "ground_state": {"method": "r²SCAN", "program": "dft", "energy_above_hull_meV_per_atom": 22, "magnetic_order": "none"}, "notes_on_the_results": {"notes": ["The bands have a gap of 5.74 eV, against a gap of 5.74 eV without spin–orbit coupling.", "Within 0.3 eV of their bottom, the conduction bands have minima at Γ (one valley).", "The sums count the calculated bands' states within 1.2 eV of the band edges, with BoltzTraP2's limit on the Fermi function's argument (fd._FD_XMAX) set to 60. For the second set, our script finds the mean squared velocity at each energy in bins of 0.005 meV, on up to eight randomly shifted k-meshes.", "BoltzTraP2 interpolated the bands from 219 k-points that symmetry leaves distinct, and misses further points near the edges by about 1 meV. The crystal's lattice planes lie up to 8.6 Å apart, so each k-point near a band edge was put on a line of 16 across the zone, at right angles to those planes. As a check, the sums were repeated with lines of half as many, with other random shifts. That changes the given tables of Seebeck coefficients and conductivities by 1% or less, with a coefficient's size taken as at least 86 μV/K and at most 500.", "A null Seebeck coefficient at one doping is where the Fermi level would lie over 0.5 eV beyond the gap, which wasn't calculated."]}, "run_times": {"this_property": ["r²SCAN+SOC single point with band energies, 4 runs (36 atoms, 36 k-points): from 48 s (bands at 19 k-points) to 5.8 min (bands at 93 k-points) on 16 vCPUs, summing to 10 min.", "BoltzTraP2, band interpolation and Boltzmann transport, 2 runs (36 atoms, 48 bands): 31 s (83 irreducible k-points) and 33 s (219 irreducible k-points) on 4 vCPUs (AMD EPYC).", "BoltzTraP2, band interpolation and search for valleys (36 atoms, 48 bands, 38 irreducible k-points): 2 s on 4 vCPUs (AMD EPYC).", "Together these used 2.8 vCPU-hours."]}}